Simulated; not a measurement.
{"formula": "BaIF", "space_group": "P4/nmm", "property": "dielectric response", "method": {"name": "r²SCAN perturbation theory for the field, and r²SCAN+rVV10 finite displacements for the vibrations, at 0 K", "program": "dft", "known_error": "In our tests against measurements, in r²SCAN, electronic permittivities of main-group and closed-shell compounds were typically 4% too high (65 crystals), and static ones under 20 were 4% off (85, mostly measured at room temperature)."}, "notes": ["The indices and the reflectance, at normal incidence, hold well below the gap and above the vibrations, and the polarisability is by Clausius and Mossotti's relation. A single permittivity is a mean over directions, and the single index and the reflectance follow from the mean electronic permittivity. The principal indices are listed lowest first, and the birefringence is their spread.", "Tensors have x along a and y in the plane of a and b, and a Born tensor is that of the atom at its site's listed position, with a row for each direction of the field.", "The listed frequencies are harmonic, at Γ and transverse, with each degenerate set given once. Stability away from Γ wasn't calculated.", "The values leave out spin–orbit coupling.", "The remaining notes are on the crystal's structure and ground state.", "The gap of a halide in r²SCAN+rVV10 is typically 25 to 35% too narrow, by our tests.", "With spin–orbit coupling a gap in r²SCAN+rVV10 is usually too narrow, so it needn't be nearer the real one than the gap without."], "structure": {"origin_choice": 2, "cell": {"a": 4.656, "c": 7.885}, "sites": [["Ba", "2c", 0.25, 0.25, 0.1692], ["I", "2c", 0.25, 0.25, 0.6528], ["F", "2a", 0.75, 0.25, 0]], "relaxed_in": "r²SCAN+rVV10", "starting_structure": "a measured one from the Crystallography Open Database"}, "values": {"static_permittivity": 8.71, "electronic_permittivity": 3.54, "ionic_permittivity": 5.17, "refractive_index": 1.88, "principal_refractive_indices": [1.855, 1.893, 1.893], "birefringence": 0.038, "reflectance_below_the_gap": 0.093, "electronic_polarisability_Å3_per_formula_unit": 9.35, "static_permittivity_tensor": [[8.18, 0, 0], [0, 8.18, 0], [0, 0, 9.77]], "electronic_permittivity_tensor": [[3.58, 0, 0], [0, 3.58, 0], [0, 0, 3.44]], "born_charges_e": [{"site": "Ba", "mean": 2.77, "tensor": [[2.76, 0, 0], [0, 2.76, 0], [0, 0, 2.8]]}, {"site": "I", "mean": -1.19, "tensor": [[-1.25, 0, 0], [0, -1.25, 0], [0, 0, -1.09]]}, {"site": "F", "mean": -1.58, "tensor": [[-1.51, 0, 0], [0, -1.51, 0], [0, 0, -1.71]]}], "infrared_active_frequencies_cm-1": [74, 87, 195, 252], "permittivity_that_each_adds": [1.58, 1.45, 1.62, 0.53], "other_optical_frequencies_cm-1": [69, 80, 104, 112, 207, 219], "highest_polar_longitudinal_frequency_cm-1": 309}, "measured": ["Measured: static permittivity 8.8."], "ground_state": {"method": "r²SCAN+rVV10", "program": "dft", "energy_above_hull_meV_per_atom": 0, "magnetic_order": "none"}, "notes_on_the_results": {"notes": ["Of the 5.17 that the ions add to the mean permittivity, 1.62 comes from the vibration at 195 cm⁻¹ (kinetic energy 90% F and 10% Ba), 1.58 from that at 74 cm⁻¹ (53% I and 47% Ba) and 1.45 from that at 87 cm⁻¹ (55% I and 42% Ba). The polar vibrations' mean frequency, weighted by what each adds and taken over inverse squares, is 99 cm⁻¹.", "The lowest optical vibration's kinetic energy is 65% I and 35% Ba, and the highest one's 93% F.", "The structure's symmetry forbids piezoelectricity."]}, "run_times": {"this_property": ["r²SCAN+rVV10 finite-difference Γ-point phonons with their ground state (6 atoms, 75 k-points): 17 s on 16 vCPUs (Intel Xeon).", "r²SCAN DFPT permittivity and Born charges with their ground state (6 atoms, 75 k-points, further k-points of its own for the field's response): 19 s on 4 vCPUs (AMD EPYC).", "Together these used 5.8 vCPU-minutes."]}}